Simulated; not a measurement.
{"formula": "Tl2HgSnTe4", "space_group": "I-42m", "property": "infrared spectrum", "method": {"name": "r²SCAN+rVV10, from the harmonic vibrations at Γ and the Born charges, with the response to a field in r²SCAN", "program": "dft", "known_error": "In our tests of r²SCAN on 200 measured infrared and Raman lines of 41 crystals, half of the frequencies were within 1.6% and nine in ten within 7%, soft ones worst, but no intensity was compared with a measurement."}, "notes": ["By symmetry, the optical modes are 2A1 + B1, seen in Raman spectra alone; 4B2 + 6E, seen in both Raman and infrared spectra; and 2A2, seen in neither.", "Only a few kinds of bond are examined in naming a mode's motion, so it may also stretch others.", "The lines are at their harmonic, transverse frequencies. Stability away from Γ wasn't calculated. Intensities are areas, averaged over directions and for a mole of the formula as it's written. A relative one has the largest as 100, and is null where symmetry forbids the line. Brackets give the direction of the field that is absorbed. Only the main shares of the kinetic energy are given.", "The values leave out spin–orbit coupling."], "caution": "Some of these results are doubtful; see the notes after them.", "structure": {"cell": {"a": 8.491, "c": 7.223}, "sites": [["Tl", "4c", 0, 0.5, 0], ["Hg", "2a", 0, 0, 0], ["Sn", "2b", 0, 0, 0.5], ["Te", "8i", 0.1819, 0.1819, 0.2606]], "relaxed_in": "r²SCAN+rVV10", "starting_structure": "a measured one from the Crystallography Open Database"}, "values": {"infrared_active_lines": 10, "strongest_line_cm-1": null}, "ground_state": {"method": "r²SCAN+rVV10", "program": "dft", "energy_above_hull_meV_per_atom": 0, "magnetic_order": "none"}, "notes_on_the_results": {"notes": ["In r²SCAN+rVV10 the gap is only 0.22 eV, under the 0.3 eV that we ask of an infrared spectrum. So the spectrum's numbers are only as calculated, and none but the number of lines counts as a value.", "The second strongest line, at 110 cm⁻¹, is 96% as strong as the strongest, so a small error could make them change places.", "The Born charges, as means over directions and each element's atoms, are 2.50 for Tl, 2.90 for Hg, 2.94 for Sn and −2.71 for Te. A line's dipole needn't follow from the mean Born charges, since their principal values run from 2.38 to 3.94 for Hg, from 2.33 to 4.18 for Sn and from −3.28 to −2.29 for Te.", "The remaining notes are on the crystal's structure and ground state.", "In r²SCAN+rVV10, a gap as narrow as this crystal's is often half the real one, or less."]}, "run_times": {"this_property": ["r²SCAN+rVV10 finite-difference Γ-point phonons with their ground state, 2 runs (8 atoms): 60 s (144 k-points) and 3.2 min (576 k-points) on 16 vCPUs (AMD EPYC).", "r²SCAN DFPT permittivity and Born charges with their ground state (8 atoms, 144 k-points, 504-point k-mesh for the density and further k-points of its own for the field's response): 35 min on 4 vCPUs (AMD EPYC 7R43).", "Together these used 3.5 vCPU-hours."]}}